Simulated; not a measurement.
{"formula": "Ba2U(SH)S4", "space_group": "Cmc2_1", "property": "effective masses", "method": {"name": "r²SCAN+rVV10 without spin–orbit coupling or phonons, as the bare bands' conductivity masses, averaged over each edge's carriers at 300 K", "program": "The DFT code and BoltzTraP2 26.3.1"}, "notes": ["A carrier's mass is the harmonic mean over directions.", "The distance to the next band is the least at one k-point, among the states within 0.1 eV of the edge.", "The masses are averaged over magnetic domains.", "The moments are held in their order, which a real crystal may have lost at 300 K. Another order, even of nearly the same energy, can halve or double a heavy mass.", "Values are capped at 50 mₑ. A heavier mass is only rough, and the interpolation's noise can make it far too light.", "In reality an actinide's 5f bands are much changed by spin–orbit coupling and by correlation, which are left out, so the figures for any edge that is made of them are only a rough guide.", "The remaining notes are on the crystal's structure and ground state.", "A partly filled 5f shell has several states in r²SCAN, and a calculation can end in one that is up to 0.1 eV per atom above the lowest, with another gap and another ranking of the magnetic orders.", "The ground state's moments on uranium are the spins alone, without the orbital moments that spin–orbit coupling brings. The real moments on uranium, and their order, may be quite different, or they may vanish.", "r²SCAN puts the filled 5f levels of uranium too high and the empty ones too low, so the real gap may be much wider than r²SCAN's.", "With spin–orbit coupling a gap in r²SCAN+rVV10 is usually too narrow, so it needn't be nearer the real one than the gap without.", "r²SCAN+rVV10 can choose the wrong magnetic order, or give one to a crystal that really has none."], "caution": "Some of these results are doubtful; see the notes after them.", "structure": {"cell": {"a": 4.201, "b": 17.515, "c": 12.417}, "sites": [["Ba", "4a", 0, 0.1138, 0], ["Ba", "4a", 0, 0.1266, 0.3643], ["U", "4a", 0, 0.1913, 0.6731], ["H", "4a", 0, 0.473, 0.3072], ["S", "4a", 0, 0.0532, 0.6477], ["S", "4a", 0, 0.2957, 0.0346], ["S", "4a", 0, 0.3084, 0.3128], ["S", "4a", 0, 0.34, 0.6798], ["S", "4a", 0, 0.4986, 0.9087]], "relaxed_in": "r²SCAN+rVV10", "starting_structure": "a calculated one from the Alexandria database"}, "values": {"electron_mass_mₑ": 12, "electron_masses_by_direction_mₑ": {"along a": 6.5, "along c": 11, "along b": "over 50"}, "electron_density_of_states_mass_mₑ": 9.3, "effective_density_of_conduction_states_at_300_K_per_cm3": 7.2e+20, "distance_to_the_next_conduction_band_of_its_spin_eV": 0.0, "hole_mass_mₑ": "over 50", "hole_masses_by_direction_mₑ": {"along a": "over 50", "along c": "over 50", "along b": "over 50"}, "hole_density_of_states_mass_mₑ": 27, "effective_density_of_valence_states_at_300_K_per_cm3": 3.5e+21, "distance_to_the_next_valence_band_of_its_spin_eV": 0.0}, "ground_state": {"method": "r²SCAN+rVV10", "program": "dft", "energy_above_hull_meV_per_atom": 10, "magnetic_order": "antiferromagnetic"}, "notes_on_the_results": {"notes": ["Electrons: 6.48 mₑ along a, 11.1 along c and 480 along b, with a harmonic mean of 12.2. Their density-of-states mass, with all bands and valleys, is 9.34 mₑ. At the edge's own wavevector, the next band of its spin lies 0.07 eV higher. Among the states within 0.1 eV of the edge, that vertical distance falls to zero.", "Holes: 620 mₑ along a, 1900 along c and 3700 along b, with a harmonic mean of 1200. Their density-of-states mass, with all bands and valleys, is 26.9 mₑ. Two bands of one spin meet at the edge, to within 5 meV.", "The gap of these bands, 1.06 eV, is well under HSE06's, 2.34, so their edges may be other states than the real ones, or have other shapes.", "The magnetic cell is twice as large as the crystal's primitive cell. That folds the bands, so the next band can be the same one, brought from another wavevector."], "on_the_method": {"known_error": "We have no test on magnets or on bands as narrow as its electrons' and holes', whose masses depend strongly on the functional, and whose real carriers often hop as small polarons."}}, "run_times": {"this_property": ["r²SCAN+rVV10 single point with band energies, 6 runs (36 atoms, 72 k-points, spin-polarised): from 2.1 min (bands at 24 k-points) to 20 min (bands at 320 k-points) on 16 vCPUs (Intel Xeon), summing to 52 min.", "BoltzTraP2, band interpolation and Boltzmann transport (36 atoms, 22 bands, 182 irreducible k-points): 5 s on 4 vCPUs (AMD EPYC).", "Together these used 14 vCPU-hours."]}}